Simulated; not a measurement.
{"formula": "Au5ZnSb", "space_group": "P4/mmm", "property": "band gap", "method": {"name": "HSE06, without phonons or spin–orbit coupling, but for the values that name the coupling", "program": "dft", "known_error": "In our tests HSE06 closed several narrow gaps, of up to 0.3 eV, and an optical one of 0.75 eV. A zero can also be false where the real crystal has a lower symmetry."}, "values": {"band_gap_eV": 0.0, "band_gap_with_spin_orbit_eV": 0.0}, "structure": {"cell": {"a": 4.035, "c": 8.278}, "sites": [["Au", "1a", 0, 0, 0], ["Au", "4i", 0, 0.5, 0.2472], ["Zn", "1c", 0.5, 0.5, 0], ["Sb", "1b", 0, 0, 0.5]], "relaxed_in": "r²SCAN", "starting_structure": "a calculated one from the Alexandria database"}, "ground_state": {"method": "r²SCAN", "program": "dft", "energy_above_hull_meV_per_atom": 79, "band_gap_eV": 0.0, "band_gap_with_spin_orbit_eV": 0.0, "magnetic_order": "none"}, "notes_on_the_results": {"notes": ["When HSE06 is made self-consistent with spin–orbit coupling, there is still no gap."]}, "run_times": {"this_property": ["HSE06 single point with band energies (7 atoms, 128 k-points, bands at 6 k-points): 22 s on 16 vCPUs (AMD EPYC).", "r²SCAN+SOC single point with band energies (7 atoms, 192 k-points, with a search for the band edges over many further k-points): 9 s on 16 vCPUs (AMD EPYC).", "HSE06+SOC single point with band energies (7 atoms, 128 k-points, bands at 4 k-points): 74 s on 32 vCPUs (AMD EPYC).", "Together these used 48 vCPU-minutes."]}}